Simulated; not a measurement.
{"formula": "CsKWF6", "space_group": "P-31c", "property": "refractive index and optical absorption", "method": {"name": "r²SCAN+U by independent particles, moved to HSE06's gap, without excitons, local fields, phonons or spin–orbit coupling", "program": "dft", "known_error": "We have no test on magnets, and in our tests on 54 other crystals with direct gaps over 1.2 eV, it missed the refractive index measured below the gap by 3% on average."}, "notes": ["In a magnet one shift for all transitions is crude, and those within an ion's own shell, which colour many such crystals, are missing. If p, d or f levels of W form a band edge, spin–orbit coupling mixes them, which can brighten a weak or forbidden transition, though not one that parity forbids, and can shrink the spread between polarisations.", "Spin–orbit coupling, which is left out, may change the gap and this spectrum.", "The onsets share the error of HSE06's gap. In our one test on a magnet of a 4d or 5d metal HSE06's gap was about 2 eV wider than the measured one, and in 44 magnetic insulators of 3d metals it missed by 0.7 eV on average.", "The remaining notes are on the crystal's structure and ground state.", "The gap in r²SCAN+U may be too narrow, but a U on Mo or W can also open a gap in a crystal that is really a metal.", "The magnetic orders were compared without spin–orbit coupling, which is strong on W, and can change which is lowest.", "r²SCAN+U can choose the wrong magnetic order, or give one to a crystal that really has none."], "caution": "Some of these results are doubtful; see the notes after them.", "values": {"refractive_index_at_long_wavelengths": 1.44, "electronic_permittivity": 2.08, "refractive_index_at_589_nm": 1.46, "refractive_index_at_589_nm_by_polarisation": {"across c": 1.46, "along c": 1.45}, "birefringence_at_long_wavelengths": 0.011, "birefringence_at_589_nm": 0.01, "abbe_number": null, "onset_of_direct_absorption_at_1_per_μm_eV": 6.15, "onset_above_band_gap_eV": 4.05, "onset_of_direct_absorption_at_10_per_μm_eV": 6.47, "direct_absorption_at_589_nm_per_μm": 0, "efficiency_of_an_ideal_solar_cell_0.5_μm_thick_by_direct_absorption_percent": 0.2}, "structure": {"cell": {"a": 6.354, "c": 11.736}, "sites": [["Cs", "2b", 0, 0, 0], ["K", "2c", "1/3", "2/3", 0.25], ["W", "2d", "2/3", "1/3", 0.25], ["F", "12i", 0.0767, 0.4152, 0.6519]], "relaxed_in": "r²SCAN+U (U = 3 eV on W)", "starting_structure": "a calculated one from the Alexandria database"}, "ground_state": {"method": "r²SCAN+U", "program": "dft", "energy_above_hull_meV_per_atom": 36, "magnetic_order": "ferromagnetic", "kind_of_order_is_decided_in_this_method": false}, "notes_on_the_results": {"notes": ["Every transition is moved down by 0.22 eV, which makes the least direct gap 2.10 eV, as in HSE06. That is also its band gap.", "The transition across r²SCAN+U's least direct gap, at Γ, is forbidden or nearly so: its Kane energy 2|p|²/m is under 0.01 eV. No transition at that point up to 3.0 eV higher has a mean Kane energy of 1 eV.", "Direct absorption that is under 1 per μm, but can still matter in a thick piece, begins at the least direct gap of 2.10 eV.", "Some polarisation reaches 1 per μm at 5.80 eV, but from 5.86 to 6.13 eV none does, and only at 6.17 eV do they all. By axis, it is first reached at 6.17 eV across c and 5.80 eV along c. In between, the strongest absorption falls back to 0.19 per μm, at 6.05 eV.", "Up to 9 eV, the mean ε₂, smoothed by 0.1 eV, has peaks of 1.4 at 6.6 eV, 1.3 at 7.5 eV and 2.2 at 8.5 eV.", "The mean index rises by 0.0075 from 656 to 486 nm, for an Abbe number of 60.7, which doesn't count, since the crystal absorbs at or near those wavelengths.", "Sunlight (AM1.5G) offers 12.4 mA/cm² above the band gap of 2.10 eV, of which a film 500 nm thick on a mirror, with no reflection at its front, absorbs 0.1. With only the radiative loss of a perfect absorber with that gap, a film's efficiency would be 0.2%.", "A weaker band lies below the main absorption, and the onset at 1 per μm may be either's.", "The remaining notes are on the crystal's structure and ground state.", "The lowest calculated mixture of competing phases rests on the fitted energy of W, with which that metal's compounds are usually off by 0.1 eV for each of its atoms, and seldom by over 0.3. Alloys and other metal-rich compounds of W are left out in r²SCAN+U, and one of them might lower the mixture.", "The magnetic order is undecided, since the lowest states are too close to rank with confidence.", "The gap depends on the order: in r²SCAN+U and on the same k-points, another state, with opposed spins and no net moment, has a gap that is 0.05 eV wider."]}, "run_times": {"this_property": ["HSE06 single point with band energies (18 atoms, 32 k-points, bands at 1 k-point, spin-polarised): 58 s on 16 vCPUs (Intel Xeon).", "HSE06 single point with band energies (18 atoms, 32 k-points, bands at 1 k-point, spin-polarised): 51 s on 32 vCPUs (Intel Xeon).", "PBEsol+U single point, 2 runs (18 atoms, 12 k-points, spin-polarised): 10 to 13 s each on 4 vCPUs (Intel Xeon).", "PBEsol+U search for the lowest filling of the orbitals (18 atoms, 12 k-points, spin-polarised, light settings): 95 s on 4 vCPUs (Intel Xeon).", "r²SCAN+U single point with independent-particle optics (18 atoms, 144 k-points, 163 bands, k·p interpolation between the k-points, spin-polarised): 97 s on 16 vCPUs (Intel Xeon).", "r²SCAN+U single point with independent-particle optics (18 atoms, 144 k-points, 1 k-point for the optics, 41 empty bands, spin-polarised): 35 s on 16 vCPUs (Intel Xeon).", "Together these used 86 vCPU-minutes."]}}